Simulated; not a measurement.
{"series": "Knocking atoms off bare monoclinic HfO₂(-111), then modified (added HCl: 4 in the cell, or 3.1 per nm²), along the normal", "what_changes": "the kicked atoms", "about": "These values are gathered from the members' own records, and the series may have further members that aren't given here. A pair of members is compared in the methods that have both. The methods disagree on it if two put it in opposite orders, each by more than any stated margin, and it's otherwise too close to tell if one is within that margin. Signs are counted likewise. A percentage is null where the mean size is within the margin. Agreement between methods doesn't show that they're right.", "quantities": [{"quantity": "the least kick that takes it off, in eV", "methods_and_checks": ["Molecular dynamics in r²SCAN in VASP, on few k-points, with each threshold found to within 3%. Where surfaces are compared, each has one site, chosen for its few bonds to the host, and beside a foreign atom if any is. It needn't be the easiest site. A group's atoms all get the same velocity, and the threshold for a recoil of just one of them could be quite different. A sample was searched again in other functionals. Three thresholds in r²SCAN were checked against electron-beam damage. A threshold's largest part is the energy to free an atom, which was checked by 24 elements' cohesive energies, without zero-point or spin–orbit terms. In r²SCAN those are a mean of 0.36 eV (6%) off, and the differences between elements 0.51 eV (25%), of which 94% have the right sign. The three thresholds meet the marks that were set beforehand, and those differences miss theirs, of 20%. Neither check has a surface of this sort, so it's unchecked."], "members": [{"member": "Cl from atom 112, with 1 bond to Hf", "note": "Its own record lists doubts.", "r²SCAN": 5.95, "PBEsol": 5.8, "RPBE": 5.39}, {"member": "HfCl from atom 90, with 5 bonds to O", "note": "HfClO₂ leaves. After a weaker kick it comes back while moving fast sideways, and might then bounce off. Its own record lists doubts.", "r²SCAN": 25.1}]}, {"quantity": "the frozen removal energy, in eV", "methods_and_checks": ["In VASP, on few k-points. The energy to take the kicked atoms far away with every atom frozen, theirs and the slab's, as single points on the r²SCAN structure. The slab and the free atoms are each neutral, and each the lowest that a few starting spins led to. The other methods start from r²SCAN's electronic states, and only rVV10 has long-range dispersion. Nothing relaxes, so it's more than a desorption energy. It can't be measured."], "members": [{"member": "Cl from atom 112, with 1 bond to Hf", "note": "Its own record lists doubts.", "r²SCAN": 5.63, "r²SCAN+rVV10": 5.74, "PBEsol": 5.7, "RPBE": 5.2, "HSE06": 5.58}, {"member": "HfCl from atom 90, with 5 bonds to O", "note": "Its own record lists doubts.", "r²SCAN": 20.14, "r²SCAN+rVV10": 20.6, "PBEsol": 20.0, "RPBE": 17.6, "HSE06": 20.15}], "agreement": {"margin": 0.1, "all methods": {"on_each_member's_sign": {"agree": 2, "disagree": 0}, "on_each_pair's_order": {"agree": 1, "disagree": 0}}, "r²SCAN+rVV10 against r²SCAN": {"on_each_member's_sign": {"agree": 2, "disagree": 0}, "on_each_pair's_order": {"agree": 1, "disagree": 0}, "mean_difference": 0.285, "mean_absolute_difference_as_percent_of_the_mean_size": 2.2, "mean_absolute_difference_in_changes_between_members_as_percent_of_their_mean_size": 2.4}, "PBEsol against r²SCAN": {"on_each_member's_sign": {"agree": 2, "disagree": 0}, "on_each_pair's_order": {"agree": 1, "disagree": 0}, "mean_difference": -0.035, "mean_absolute_difference_as_percent_of_the_mean_size": 0.8, "mean_absolute_difference_in_changes_between_members_as_percent_of_their_mean_size": 1.4}, "RPBE against r²SCAN": {"on_each_member's_sign": {"agree": 2, "disagree": 0}, "on_each_pair's_order": {"agree": 1, "disagree": 0}, "mean_difference": -1.48, "mean_absolute_difference_as_percent_of_the_mean_size": 11.5, "mean_absolute_difference_in_changes_between_members_as_percent_of_their_mean_size": 14.5}, "HSE06 against r²SCAN": {"on_each_member's_sign": {"agree": 2, "disagree": 0}, "on_each_pair's_order": {"agree": 1, "disagree": 0}, "mean_difference": -0.02, "mean_absolute_difference_as_percent_of_the_mean_size": 0.2, "mean_absolute_difference_in_changes_between_members_as_percent_of_their_mean_size": 0.4}}}]}